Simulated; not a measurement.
{"step": "cyclo[CH(CH2CH3)CH2CH2CH2CH2CH2]* → cyclo[C(CH2CH3)CH2CH2CH2CH2CH2]* + H*", "face": "Mo(111)", "about": "Part of a network of reactions for the thermal atomic layer deposition of Mo on itself. The slab was cut from the crystal at rev-vdW-DF2's lattice (a = 3.149 Å), and is 9.7 Å thick, with its lowest 50% of atoms held. In rev-vdW-DF2 its surface energy is 8% above that of the lowest face that was tried, (110). In rev-vdW-DF2's tests of this slab with Cl, CO and an adatom, a finer k-mesh than the energies' moved an energy of adsorption by up to 0.03 eV (1.5%), a wider cell (where the site was the same) by 0.010 eV (0.6%), and more held layers by 0.06 eV (3.7%), where the percentages are of those energies' mean size.", "method": "Plane-wave PAW DFT in our DFT code. rev-vdW-DF2 made the structures and vibrations, from starts that learned potentials proposed, and r²SCAN+rVV10, optB88-vdW and RPBE are single points on those structures. optB88-vdW is close kin to rev-vdW-DF2, so their agreement shows little, and RPBE has no dispersion, so it binds large fragments too weakly. A star marks what is adsorbed. Each fragment is alone in its cell on a clean face, where a film that grows is crowded and rough. Energies are electronic, with no zero-point energy unless they say so. The slab is Mo84, with its lowest 42 atoms held, in a cell of 1.20 nm² by 27.5 Å, with a dipole correction. Its k-mesh is 2×2 shifted for structures and 3×3 shifted for energies, which are extrapolated from a Gaussian smearing of 0.2 eV. Each energy had a search for lower electronic states. rev-vdW-DF2's also tested for a magnet, and the other methods have spin only where it found one. Wavenumbers are with the slab held still, so by the reduced mass the stretch of a bond to one of its atoms is too low, by up to about half where that atom is much the lighter. Reactants and products are each at their lowest found, and apart, from runs that aren't among those timed here. Free molecules and solids were relaxed in rev-vdW-DF2 too, in cells and meshes of their own, and each method has one cutoff for them and the slab. Atoms count as bonded within 1.22 times the sum of their covalent radii plus 0.1 Å, and hollows of different stacking aren't told apart.", "search": "The learned potential PET-MAD began 18 scans and 40 guesses with the bonds half made, and refined the lowest, which it also tried at 24 other places. Another learned potential climbed from 32 copies of the lowest tops. DFT tried 4 of the lowest paths, and a lower one may exist. Moves between sites and conformers are taken to be faster than the step. One calculator jumped between all these structures, which is the likely cause of any warning on its trajectory's energy.", "known_errors": ["Against 15 barriers of small molecules on Ru, Rh, Ir and NiAl, derived from measurements (three are those of functionals that match molecular beams, one of them RPBE), the mean absolute error was 0.41 eV (46% of the mean size) in rev-vdW-DF2, 0.50 (55%) in r²SCAN+rVV10, 0.35 (39%) in optB88-vdW and 0.16 (18%) in RPBE. On average rev-vdW-DF2 put the 7 from the gas 0.56 eV (77%) too low, the 5 splittings on the surface 0.29 eV (31%) too low and the 3 recombinations 0.28 eV (22%) too high. In rev-vdW-DF2, 29 differences between them of over 0.2 eV (0.87 on average) were 58% off, and 86% had the right sign. So rev-vdW-DF2 missed our pass mark (0.2 eV and 25%, with differences under 50% off and 85% right in sign). RPBE met it. Trends between faces are barely tested. No measured case had a halogen, a precursor or a large ligand, or was on Mo or a silicide.", "A random 162 steps were searched again on PET-MAD alone, about three times as hard and from another seed. In rev-vdW-DF2 its top was over 0.1 eV lower (about 14% of a typical barrier) in 24, and that much higher in 11. Only 10 of the lower ones were converged saddles that lead to the products, and those were at most 0.5 eV lower.", "As a test of the program alone, VASP made r²SCAN+rVV10 single points on the same structures for 1099 steps of smaller fragments without spin. Its barriers differed from our DFT code's by a mean 0.004 eV (0.6% of their mean size), and by at most 0.03."], "outcome": "The top is a saddle that was converged on DFT's forces, with a negative curvature along its mode. DFT relaxations from its two sides gave the structures before and after it. Those could stop at 0.05 eV/Å, so either may be a shelf and no true minimum.", "top_above_the_reactants_eV": {"rev-vdW-DF2": 0.55, "r²SCAN+rVV10": 0.56, "optB88-vdW": 0.66, "RPBE": 0.96, "range": "0.41 eV, 60% of their mean size (0.11 eV without RPBE)"}, "top_above_the_free_molecule_eV": {"rev-vdW-DF2": -0.2, "r²SCAN+rVV10": -0.38, "optB88-vdW": -0.21, "RPBE": 1.31, "range": "1.69 eV, 322% of their mean size (0.18 eV without RPBE)", "signs": "differ, but only by RPBE's"}, "reaction_energy_eV": {"rev-vdW-DF2": 0.0, "r²SCAN+rVV10": -0.09, "optB88-vdW": 0.08, "RPBE": 0.51, "range": "0.60 eV, 353% of their mean size (0.17 eV without RPBE)", "signs": "differ"}, "rates": {"about": "By transition-state theory, at kT/h over the highest in free energy of the top and the two sides, with no tunnelling, diffusion or count of equivalent paths. Where two fragments meet, a constant is per site, and is to be multiplied by both coverages. The adsorbate's atoms vibrate harmonically on a rigid slab, with imaginary modes and those under 50 cm⁻¹ raised to that, which understates the entropy of what is loosely bound.", "°C": [200, 300, 400], "forward": {"rev-vdW-DF2_zero_point_change_to_the_top_eV": -0.18, "rev-vdW-DF2_prefactor_over_the_top_at_300_°C_per_s": "1.3e+12", "log10_rate_constant_per_s": {"rev-vdW-DF2": [8.1, 8.8, 9.4], "r²SCAN+rVV10": [8.0, 8.8, 9.3], "optB88-vdW": [7.0, 7.9, 8.6], "RPBE": [3.7, 5.2, 6.3], "range": [4.4, 3.6, 3.1], "range_without_RPBE": [1.1, 0.9, 0.8]}}, "backward": {"rev-vdW-DF2_zero_point_change_to_the_top_eV": 0.03, "rev-vdW-DF2_prefactor_over_the_top_at_300_°C_per_s": "7.5e+12", "log10_rate_constant_per_s": {"rev-vdW-DF2": [6.7, 7.8, 8.6], "r²SCAN+rVV10": [5.5, 6.9, 7.8], "optB88-vdW": [6.3, 7.5, 8.3], "RPBE": [7.8, 8.7, 9.3], "range": [2.3, 1.8, 1.5], "range_without_RPBE": [1.2, 0.9, 0.8]}}, "from_the_gas": {"about": "Of an ideal gas that is trapped at every collision, and then either leaves or takes this step, on 15 sites a nm².", "collisions_per_site_and_s_at_10_Pa": [7600.0, 6900.0, 6400.0], "log10_chance_per_collision": {"rev-vdW-DF2": [-0.8, -1.3, -1.6], "r²SCAN+rVV10": [0.0, -0.2, -0.5], "optB88-vdW": [-0.7, -1.2, -1.6], "RPBE": [-16.7, -14.5, -12.9], "range": [16.7, 14.3, 12.4], "range_without_RPBE": [0.8, 1.1, 1.1]}}}, "in_rev-vdW-DF2": {"apart": {"cyclo[CH(CH2CH3)CH2CH2CH2CH2CH2]*": "H to 1 Mo", "cyclo[C(CH2CH3)CH2CH2CH2CH2CH2]*": "C to 1 Mo (×2); H to 1 Mo (×2)", "H*": "H to 2 Mo"}, "along_the_path": {"before": {"eV_against_the_top_on_the_structures_mesh": -0.47, "parting_C8–H9_Å": 1.14, "bonded": "no bond to the slab"}, "top": {"eV_against_the_top_on_the_structures_mesh": 0.0, "parting_C8–H9_Å": 1.55, "bonded": "C to 1 Mo (×2); H to 1 Mo; H to 2 Mo"}, "after": {"eV_against_the_top_on_the_structures_mesh": -0.41, "parting_C8–H9_Å": 2.69, "bonded": "C to 1 Mo (×2); H to 1 Mo; H to 3 Mo"}}, "at_the_top": {"bonds_to_the_slab_Å": {"C5–Mo(s)": [2.47], "H6–Mo(s)": [1.93], "C8–Mo(s)": [2.36], "H9–Mo(s)": [1.81, 2.16]}, "own_bonds_Å": {"C1–C5": 1.53, "C5–H6": 1.18, "C5–C8": 1.53, "C8–C10": 1.53, "C10–C13": 1.52, "C13–C16": 1.53, "C16–C19": 1.53, "C8–C22": 1.53, "C19–C22": 1.53}, "bader_charge_e": -0.36, "bader_charges_e": {"C1": 0.03, "C5": -0.05, "C8": -0.15, "C10": 0.04, "C13": 0.04, "C16": 0.05, "C19": 0.04, "C22": 0.04}, "work_function_eV": {"clean": 4.27, "with_it": 3.46}, "d_band_centre_of_the_bonded_atoms_when_clean_eV": -0.15, "largest_move_of_a_slab_atom_Å": 0.19, "wavenumbers_cm-1": "842i 40 47 61 73 98 113 188 221 245 254 287 340 360 425 448 468 561 683 697 740 764 833 837 889 911 915 982 1018 1026 1042 1070 1070 1079 1098 1110 1186 1203 1249 1250 1259 1282 1298 1302 1305 1326 1338 1354 1376 1385 1403 1410 1432 1436 1445 1606 1704 2114 2689 2720 2865 2886 2906 2936 2937 2939 2949 2966 2972 2973 2999 3015", "structure_Å": "C1 0.00 0.00 3.33; H2 0.61 0.91 3.26; H3 0.61 -0.84 2.96; H4 -0.24 -0.17 4.39; C5 -1.28 0.17 2.50; H6 -0.83 0.54 1.48; H7 -1.82 1.08 2.82; C8 -2.26 -1.00 2.45; H9 -2.87 -1.60 1.16; C10 -3.59 -0.62 3.10; H11 -4.02 0.25 2.58; H12 -3.38 -0.30 4.14; C13 -4.61 -1.76 3.14; H14 -5.52 -1.44 3.67; H15 -4.91 -2.00 2.09; C16 -4.03 -3.04 3.75; H17 -4.77 -3.85 3.70; H18 -3.80 -2.87 4.82; C19 -2.75 -3.44 3.02; H20 -2.31 -4.36 3.44; H21 -3.04 -3.68 1.96; C22 -1.71 -2.33 2.99; H23 -0.83 -2.64 2.40; H24 -1.36 -2.16 4.03; Mo(s) -1.85 -0.47 0.19; Mo(s) -3.54 -2.44 -0.71"}}, "notes": ["In RPBE the reactant lies above the free molecule at this structure, so that method's rates here mean little.", "No barrier was sought between the gas and its adsorbed state."], "run_times": ["a search for a fragment's poses with the learned potential PET-MAD (108 atoms): 817 s on 16 vCPUs (AMD EPYC).", "a search for a step's saddles with the learned potential PET-MAD (108 atoms): 639 s on 16 vCPUs (AMD EPYC).", "rev-vdW-DF2 search for a saddle and its ends in our DFT code, with the learned potential PET-MAD choosing the steps, 2 runs (108 atoms): 707 to 1,534 s each on 16 vCPUs (AMD EPYC, Intel Xeon).", "rev-vdW-DF2 relaxation of a slab in our DFT code (84 atoms): 71 s on 16 vCPUs (Intel Xeon).", "rev-vdW-DF2 single point on a slab in our DFT code, with a search for lower electronic states, 3 runs (84 to 108 atoms): 73 to 674 s each on 16 vCPUs (AMD EPYC, Intel Xeon).", "r²SCAN+rVV10 single point on a slab in our DFT code, with a search for lower electronic states, 2 runs (84 to 108 atoms): 220 to 860 s each on 16 vCPUs (AMD EPYC, Intel Xeon).", "optB88-vdW single point on a slab in our DFT code, with a search for lower electronic states, 2 runs (84 to 108 atoms): 70 to 109 s each on 16 vCPUs (AMD EPYC).", "RPBE single point on a slab in our DFT code, with a search for lower electronic states, 2 runs (84 to 108 atoms): 80 to 88 s each on 16 vCPUs (AMD EPYC).", "searches for saddles and their ends with a learned potential, and not DFT (108 atoms): 28 s on one shared H100.", "rev-vdW-DF2 force constants of an adsorbate by finite differences in our DFT code, 4 runs (108 atoms): 1,009 to 1,592 s each on 16 vCPUs (AMD EPYC, Intel Xeon)."]}